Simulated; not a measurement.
{"material": "Hf(0001) on Ti₂N(110) (anti-rutile structure)", "family": "metal films on conducting carbides and nitrides", "design": {"metal": "Hf(0001)", "substrate": "Ti2N(110)"}, "interface": "Hf(0001) on Ti₂N(110) (anti-rutile structure)", "metal_structure": "hcp", "model": "A clean film on a clean face, at 0 K. It is strained to a common cell with at least six of its atoms to a layer, and never to a smaller one or a multiple of that, even where the two lattices match, so it usually meets the face at many different sites. The work of adhesion is the work to part them, or twice the metal's surface energy if that is less. The contact angle follows from it by the Young–Dupré equation.", "method": "r²SCAN+rVV10 with PAW at 450 eV, in the DFT code. The learned potential PET-MAD searched for the face's reconstruction and the film's placing, and DFT relaxed the lowest that it found, with the ceramic's lower half held and the film's outer layers rigid. There is no dipole correction. Each material's crystal and surface energy, and an insulator's band edges, were calculated once beforehand, and aren't among this design's timed runs.", "check_against_measurements": {"summary": "The work of adhesion was compared with published wetting, mostly read at second hand (Samsonov 1980, Xiao 1996, Nicholas 1998, Frage 2002, and others). Nearly all is of liquid drops, whose works were divided by 0.78, the median ratio of the liquids' measured tensions to the calculated surface energies. Only six pairs on these crystals were scored, too few for a verdict. Changes between Ag, Cu, Co and Ni on TiN were 0.89 J/m² off, against 1.68 for predicting none. The one change of substrate was 2.7 J/m² off, against a single doubtful angle for Co on ZrN, so the least change is supported only for a change of metal. On TiN and TiC, Ag, Cu, Co and Sn came out 0.5 to 1.2 J/m² too high. Pairs that reacted in the laboratory or were disputed were left out, though some are allowed here, such as Co on TiC. The angle was not scored, and the height is unchecked. Those six are all on the rock salt structure. Two that were found later, Cu on Mo₂C and Ag on Ti₂SnC, were missed by 0.1 and 0.2 J/m². The second was calculated to wet fully, so its value is just twice silver's surface energy. The other structures are unchecked, as are films of Sb, Bi and compounds.", "properties": {"work of adhesion": {"bar": "missed, with an error in a change of 1.30 J/m² where at most 0.45 was allowed, on 4 independent changes where 8 were needed", "least_change_taken_as_resolved": "1.5 J/m²"}}}, "work_of_adhesion_J_per_m2": 3.57, "work_to_part_J_per_m2": 3.57, "work_to_part_before_sides_relax_J_per_m2": 4.44, "work_to_part_by_PET_MAD_J_per_m2": 3.26, "given_back_as_sides_relax_J_per_m2": {"film": 0.78, "ceramic": 0.1}, "contact_angle_degrees": 50, "metal_surface_energy_J_per_m2": 2.17, "ceramic_surface_energy_mean_of_both_faces_J_per_m2": 2.87, "first_layer_above_highest_ceramic_atom_angstrom": 1.75, "first_layer_to_nearest_ceramic_atom": {"Hf–Ti": {"least_angstrom": 2.68, "mean_angstrom": 2.87, "film_atoms": 12, "film_atoms_near_the_least": 10, "near_means_within_angstrom": 0.35}, "Hf–N": {"least_angstrom": 2.28, "mean_angstrom": 3.25, "film_atoms": 12, "film_atoms_near_the_least": 4, "near_means_within_angstrom": 0.35}}, "in_the_top_angstrom_of_a_cell_of_the_bare_face": "1 Ti", "area_angstrom2": 105.1, "film_principal_strains": [0.0453, -0.0466], "angle_as_laid_between_film_shortest_in_plane_bond_and_face_shortest_repeat_degrees": 10.1, "k_mesh": [3, 2, 1], "crystals": ["Ti₂N is indexed in P42/mnm, with a = 4.925 Å, c = 3.019 Å, as DFT relaxed it. It started from the Crystallography Open Database's entry 1100031, which PET-MAD relaxed first."], "structure_relaxed_by_PET_MAD": {"cell_angstrom": [[-6.965, -6.037, 0.0], [6.965, -9.056, 0.0], [0.0, 0.0, 30.208]], "elements": ["Ti", "Ti", "Ti", "Ti", "Ti", "N", "N", "N", "N", "N", "Ti", "Ti", "Ti", "Ti", "Ti", "Ti", "Ti", "Ti", "Ti", "Ti", "N", "N", "N", "N", "N", "Ti", "Ti", "Ti", "Ti", "Ti", "Ti", "Ti", "Ti", "Ti", "Ti", "Ti", "Ti", "Ti", "Ti", "Ti", "Ti", "Ti", "Ti", "Ti", "Ti", "N", "N", "N", "N", "N", "N", "N", "N", "N", "N", "Ti", "Ti", "Ti", "Ti", "Ti", "Ti", "Ti", "Ti", "Ti", "Ti", "N", "N", "N", "N", "N", "Ti", "Ti", "Ti", "Ti", "Ti", "Ti", "Ti", "Ti", "Ti", "Ti", "N", "N", "N", "N", "N", "Ti", "Ti", "Ti", "Ti", "Ti", "Hf", "Hf", "Hf", "Hf", "Hf", "Hf", "Hf", "Hf", "Hf", "Hf", "Hf", "Hf", "Hf", "Hf", "Hf", "Hf", "Hf", "Hf", "Hf", "Hf", "Hf", "Hf", "Hf", "Hf", "Hf", "Hf", "Hf", "Hf", "Hf", "Hf", "Hf", "Hf", "Hf", "Hf", "Hf", "Hf", "Hf", "Hf", "Hf", "Hf", "Hf", "Hf", "Hf", "Hf", "Hf", "Hf", "Hf", "Hf"], "positions_angstrom": [[3.482, -6.04, 5.5], [-3.482, -9.058, 5.5], [-3.482, -6.04, 5.5], [-3.482, -3.021, 5.5], [3.482, -9.058, 5.5], [3.481, -4.53, 6.791], [-3.484, -7.548, 6.791], [-3.484, -4.53, 6.791], [3.481, -10.567, 6.791], [3.481, -7.548, 6.791], [1.375, -4.53, 6.793], [-5.59, -7.548, 6.793], [1.375, -13.586, 6.793], [1.375, -10.567, 6.793], [1.375, -7.548, 6.793], [-1.378, -10.567, 6.791], [-1.378, -7.548, 6.791], [-1.378, -4.53, 6.791], [-1.378, -1.511, 6.791], [5.587, -7.548, 6.791], [-0.001, -12.076, 6.722], [-0.001, -9.058, 6.722], [-0.001, -6.039, 6.722], [-0.001, -3.02, 6.722], [-0.001, -0.002, 6.722], [3.482, -6.038, 8.202], [-3.483, -9.057, 8.202], [-3.483, -6.038, 8.202], [-3.483, -3.02, 8.202], [3.482, -9.057, 8.202], [-0.001, -12.075, 8.864], [-0.001, -9.056, 8.864], [-0.001, -6.037, 8.864], [-0.001, -3.019, 8.864], [6.964, -9.056, 8.864], [-2.067, -10.565, 10.272], [-2.067, -7.546, 10.272], [-2.067, -4.528, 10.272], [4.898, -10.565, 10.272], [4.898, -7.546, 10.272], [2.067, -4.528, 10.272], [-4.898, -7.546, 10.272], [-4.898, -4.528, 10.272], [2.067, -10.565, 10.272], [2.067, -7.546, 10.272], [-0.0, -10.565, 10.272], [-0.0, -7.546, 10.272], [-0.0, -4.528, 10.272], [-0.0, -1.509, 10.272], [-0.0, -13.584, 10.272], [3.482, -6.037, 10.272], [-3.482, -9.056, 10.272], [-3.482, -6.037, 10.272], [-3.482, -3.019, 10.272], [3.482, -9.056, 10.272], [-0.0, -12.08, 11.735], [0.0, -9.051, 11.734], [0.007, -6.036, 11.716], [0.002, -3.017, 11.643], [-0.007, 0.001, 11.712], [3.479, -6.052, 12.342], [-3.462, -9.087, 12.315], [-3.474, -6.035, 12.302], [-3.488, -2.988, 12.321], [3.5, -9.05, 12.343], [3.484, -4.549, 13.741], [-3.468, -7.551, 13.711], [-3.482, -4.518, 13.722], [3.487, -10.553, 13.758], [3.48, -7.55, 13.75], [1.368, -4.507, 13.862], [-5.538, -7.619, 13.686], [1.42, -13.62, 13.727], [1.381, -10.536, 13.796], [1.342, -7.475, 13.885], [-1.37, -10.602, 13.824], [-1.408, -7.516, 13.735], [-1.413, -4.442, 13.692], [-1.358, -1.51, 13.887], [5.625, -7.612, 13.923], [0.032, -12.107, 13.902], [-0.019, -9.028, 13.902], [-0.061, -5.964, 13.895], [0.004, -3.01, 13.662], [0.072, -0.062, 13.886], [3.559, -6.065, 15.1], [-3.389, -9.08, 15.054], [-3.473, -6.036, 15.049], [-3.573, -3.002, 15.076], [3.355, -9.031, 15.096], [4.012, -16.643, 17.385], [4.563, -19.821, 17.304], [0.266, -12.147, 16.198], [0.768, -15.375, 16.269], [1.605, -18.734, 16.997], [2.029, -22.091, 17.258], [-1.965, -14.137, 17.142], [-1.459, -17.492, 16.976], [-0.646, -20.873, 16.22], [6.805, -18.027, 16.192], [-4.477, -16.352, 17.428], [3.001, -13.502, 17.468], [3.078, -15.197, 19.819], [3.653, -18.398, 19.735], [6.751, -19.678, 19.317], [0.272, -13.838, 19.274], [0.71, -17.088, 19.414], [1.346, -20.365, 19.693], [4.269, -21.688, 19.688], [-2.14, -15.938, 19.648], [-1.522, -19.322, 19.48], [6.198, -16.472, 19.323], [1.97, -23.689, 19.829], [2.549, -11.923, 19.885], [4.153, -16.62, 22.195], [4.733, -19.89, 22.195], [0.67, -12.092, 22.195], [1.251, -15.362, 22.195], [1.831, -18.632, 22.195], [2.412, -21.903, 22.195], [-1.651, -14.105, 22.195], [-1.071, -17.375, 22.195], [-0.49, -20.645, 22.195], [7.055, -17.878, 22.195], [-3.973, -16.117, 22.195], [3.572, -13.35, 22.195], [2.992, -15.111, 24.708], [3.572, -18.381, 24.708], [6.474, -19.639, 24.708], [0.09, -13.853, 24.708], [0.67, -17.123, 24.708], [1.251, -20.393, 24.708], [4.153, -21.651, 24.708], [-2.232, -15.866, 24.708], [-1.651, -19.136, 24.708], [5.894, -16.369, 24.708], [1.831, -23.664, 24.708], [2.412, -11.841, 24.708]]}, "structure_relaxed_by_DFT": {"cell_angstrom": [[-6.965, -6.037, 0.0], [6.965, -9.056, 0.0], [0.0, 0.0, 30.208]], "elements": ["Ti", "Ti", "Ti", "Ti", "Ti", "N", "N", "N", "N", "N", "Ti", "Ti", "Ti", "Ti", "Ti", "Ti", "Ti", "Ti", "Ti", "Ti", "N", "N", "N", "N", "N", "Ti", "Ti", "Ti", "Ti", "Ti", "Ti", "Ti", "Ti", "Ti", "Ti", "Ti", "Ti", "Ti", "Ti", "Ti", "Ti", "Ti", "Ti", "Ti", "Ti", "N", "N", "N", "N", "N", "N", "N", "N", "N", "N", "Ti", "Ti", "Ti", "Ti", "Ti", "Ti", "Ti", "Ti", "Ti", "Ti", "N", "N", "N", "N", "N", "Ti", "Ti", "Ti", "Ti", "Ti", "Ti", "Ti", "Ti", "Ti", "Ti", "N", "N", "N", "N", "N", "Ti", "Ti", "Ti", "Ti", "Ti", "Hf", "Hf", "Hf", "Hf", "Hf", "Hf", "Hf", "Hf", "Hf", "Hf", "Hf", "Hf", "Hf", "Hf", "Hf", "Hf", "Hf", "Hf", "Hf", "Hf", "Hf", "Hf", "Hf", "Hf", "Hf", "Hf", "Hf", "Hf", "Hf", "Hf", "Hf", "Hf", "Hf", "Hf", "Hf", "Hf", "Hf", "Hf", "Hf", "Hf", "Hf", "Hf", "Hf", "Hf", "Hf", "Hf", "Hf", "Hf"], "positions_angstrom": [[3.482, -6.04, 5.5], [-3.482, -9.058, 5.5], [-3.482, -6.04, 5.5], [-3.482, -3.021, 5.5], [3.482, -9.058, 5.5], [3.481, -4.53, 6.791], [-3.484, -7.548, 6.791], [-3.484, -4.53, 6.791], [3.481, -10.567, 6.791], [3.481, -7.548, 6.791], [1.375, -4.53, 6.793], [-5.59, -7.548, 6.793], [1.375, -13.586, 6.793], [1.375, -10.567, 6.793], [1.375, -7.548, 6.793], [-1.378, -10.567, 6.791], [-1.378, -7.548, 6.791], [-1.378, -4.53, 6.791], [-1.378, -1.511, 6.791], [5.587, -7.548, 6.791], [-0.001, -12.076, 6.722], [-0.001, -9.058, 6.722], [-0.001, -6.039, 6.722], [-0.001, -3.02, 6.722], [-0.001, -0.002, 6.722], [3.482, -6.038, 8.202], [-3.483, -9.057, 8.202], [-3.483, -6.038, 8.202], [-3.483, -3.02, 8.202], [3.482, -9.057, 8.202], [-0.001, -12.075, 8.864], [-0.001, -9.056, 8.864], [-0.001, -6.037, 8.864], [-0.001, -3.019, 8.864], [6.964, -9.056, 8.864], [-2.067, -10.565, 10.272], [-2.067, -7.546, 10.272], [-2.067, -4.528, 10.272], [4.898, -10.565, 10.272], [4.898, -7.546, 10.272], [2.067, -4.528, 10.272], [-4.898, -7.546, 10.272], [-4.898, -4.528, 10.272], [2.067, -10.565, 10.272], [2.067, -7.546, 10.272], [0.0, -10.565, 10.272], [0.0, -7.546, 10.272], [0.0, -4.528, 10.272], [0.0, -1.509, 10.272], [0.0, -13.584, 10.272], [3.482, -6.037, 10.272], [-3.482, -9.056, 10.272], [-3.482, -6.037, 10.272], [-3.482, -3.019, 10.272], [3.482, -9.056, 10.272], [-0.002, -12.078, 11.726], [0.002, -9.051, 11.725], [0.007, -6.038, 11.723], [0.006, -3.017, 11.638], [-0.007, 0.006, 11.706], [3.481, -6.044, 12.35], [-3.468, -9.077, 12.323], [-3.474, -6.03, 12.304], [-3.498, -2.995, 12.314], [3.474, -9.041, 12.343], [3.483, -4.547, 13.731], [-3.468, -7.539, 13.701], [-3.476, -4.514, 13.702], [3.479, -10.552, 13.718], [3.474, -7.54, 13.724], [1.361, -4.498, 13.889], [-5.547, -7.61, 13.725], [1.417, -13.62, 13.723], [1.376, -10.546, 13.785], [1.342, -7.484, 13.871], [-1.376, -10.589, 13.798], [-1.407, -7.521, 13.727], [-1.402, -4.434, 13.728], [-1.364, -1.499, 13.862], [5.622, -7.614, 13.875], [0.021, -12.112, 13.873], [-0.018, -9.028, 13.866], [-0.056, -5.964, 13.901], [-0.004, -2.997, 13.678], [0.063, -0.058, 13.879], [3.586, -6.072, 15.106], [-3.37, -9.082, 15.047], [-3.457, -6.019, 15.041], [-3.578, -2.992, 15.045], [3.353, -9.032, 15.066], [3.954, -16.625, 17.349], [4.577, -19.737, 17.276], [0.144, -12.166, 16.146], [0.762, -15.346, 16.271], [1.653, -18.775, 17.007], [2.103, -22.137, 17.213], [-2.021, -14.266, 17.065], [-1.365, -17.703, 16.824], [-0.513, -20.955, 16.203], [6.836, -18.033, 16.14], [-4.543, -16.433, 17.35], [2.925, -13.496, 17.406], [2.968, -15.154, 19.693], [3.537, -18.414, 19.652], [6.69, -19.707, 19.363], [0.188, -13.829, 19.187], [0.663, -17.061, 19.291], [1.282, -20.458, 19.564], [4.225, -21.711, 19.556], [-2.168, -16.036, 19.506], [-1.547, -19.329, 19.416], [6.092, -16.545, 19.349], [1.925, -23.72, 19.694], [2.481, -11.937, 19.789], [4.093, -16.658, 22.079], [4.674, -19.929, 22.079], [0.611, -12.131, 22.079], [1.191, -15.401, 22.079], [1.772, -18.671, 22.079], [2.352, -21.941, 22.079], [-1.711, -14.143, 22.079], [-1.13, -17.413, 22.079], [-0.55, -20.683, 22.079], [6.995, -17.916, 22.079], [-4.032, -16.155, 22.079], [3.513, -13.388, 22.079], [2.932, -15.149, 24.592], [3.513, -18.419, 24.592], [6.415, -19.677, 24.592], [0.03, -13.892, 24.592], [0.611, -17.162, 24.592], [1.191, -20.432, 24.592], [4.093, -21.69, 24.592], [-2.291, -15.904, 24.592], [-1.711, -19.174, 24.592], [5.834, -16.407, 24.592], [1.772, -23.702, 24.592], [2.352, -11.879, 24.592]]}, "run_times": ["search of a film's placings with PET-MAD (138 atoms): 89 s on 16 vCPUs (Intel Xeon).", "r²SCAN+rVV10 relaxation of a slab, 5 runs (48 to 138 atoms): 32 to 1,284 s each on 16 vCPUs (AMD EPYC, Intel Xeon)."]}